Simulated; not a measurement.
{"formula": "Pd7Ga3", "space_group": "C2/m", "property": "orbital make-up of the electronic states", "method": {"name": "r²SCAN, with Löwdin's projections of the states", "program": "our DFT code", "known_error": "In our tests on 61 crystals, our DFT code and VASP agreed within 0.05 eV on a centre and 1 point on a share nine times in ten, but another choice of orbitals often changes a share by 10 to 60% of itself, and typically moves a centre by 0.1 eV, or by 0.3 for an early metal's d and 0.7 for a metal's p."}, "notes": ["Our DFT code projects the states on free atoms' orbitals, made orthogonal by Löwdin's method, and our own script averages over energy, so counts and shares are approximate.", "A shell's centre is the mean energy of the middle 80% of its filled states, over all its element's atoms, and its marks are the means around their 10% and 90% points. Its count includes its share of the bonds, so a formally empty shell has one too.", "Energies are from the Fermi level, and states are counted down to −12 eV, or −17 for Ga 4s and Ga 4p. A shell may have gaps between its marks, so its centre is a mean and needn't be a level. Weight in a distant band can pull a mark far out, and the centre too.", "Densities of states are of both spins, and are converged to about 5%, except beside narrow peaks and in dips. Those at the Fermi level are averaged over about 0.1 eV, so beside a steep edge they take in its tail.", "The rest of the states lies in shells that aren't named, such as most elements' outer s, or in no orbital, as between the atoms. Most metals' empty p shells aren't projected on, so their neighbours' counts and shares take in part of that weight."], "structure": {"cell": {"a": 13.595, "b": 4.078, "c": 5.472, "beta": 105.09}, "sites": [["Pd", "2a", 0, 0, 0], ["Pd", "4i", 0.2059, 0, 0.6385], ["Pd", "4i", 0.3736, 0, 0.1123], ["Pd", "4i", 0.4183, 0, 0.6429], ["Ga", "2c", 0, 0, 0.5], ["Ga", "4i", 0.1911, 0, 0.1643]], "relaxed_in": "r²SCAN", "starting_structure": "a calculated one from the Materials Project"}, "values": {"filled_shells": {"Pd 4d": {"electrons_per_atom": 9.3, "centre_eV": -3.02, "lower_mark_eV": -4.9, "upper_mark_eV": -1.2}, "Ga 4s": {"electrons_per_atom": 1.2, "centre_eV": -6.99, "lower_mark_eV": -8.8, "upper_mark_eV": -1.4}, "Ga 4p": {"electrons_per_atom": 2.0, "centre_eV": -3.99, "lower_mark_eV": -6.3, "upper_mark_eV": -1.1}}, "states_at_the_fermi_level_per_eV_per_atom": 0.28, "mean_states_per_eV_per_atom_in_ranges_from_the_fermi_level": {"−1.5 to 0 eV": 0.73, "−0.3 to 0 eV": 0.28, "0 to 0.3 eV": 0.28, "0 to 1.5 eV": 0.31}, "shares_at_the_fermi_level_percent": {"Pd 4d": 50, "Ga 4p": 29, "Ga 4s": 7, "the rest": 13}, "states_at_the_fermi_level_per_eV_per_atom_of_its_element": {"Pd 4d": 0.2, "Ga 4s": 0.068, "Ga 4p": 0.27}}, "ground_state": {"method": "r²SCAN", "program": "our DFT code", "energy_above_hull_meV_per_atom": 1, "magnetic_order": "none"}, "notes_on_the_results": {"notes": ["Within 1.5 eV of the Fermi level the density of states, per eV and atom and averaged over about 0.1 eV, is highest (1.26) at the lower end of that range. Within 1.5 eV of the Fermi level it is lowest (0.22) at the upper end of that range."]}, "run_times": {"this_property": ["Our DFT code, r²SCAN single point with density of states (10 atoms, 567 k-points, 3,757-point k-mesh for the density of states): 96 s on 16 vCPUs (AMD EPYC)."]}}